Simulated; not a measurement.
{"formula": "Cs2Ce2SnSe6", "space_group": "C2/m", "property": "refractive index and optical absorption", "method": {"name": "r²SCAN+rVV10 by independent particles, moved to HSE06's gap, without excitons, local fields, phonons or spin–orbit coupling", "program": "dft", "known_error": "In our tests on 54 crystals with direct gaps over 1.2 eV, it missed the refractive index measured below the gap by 3% on average, while Abbe numbers were about a quarter too high, and absorption near the edge was often only half the measured."}, "notes": ["The onsets share the error of HSE06's gap. In our three tests on gaps that end in an empty f level, HSE06 without spin–orbit coupling lay 0 to 1.1 eV above the measured optical gap.", "Coordinates of k are in the reciprocal axes of the conventional cell.", "The remaining notes are on the crystal's structure and ground state.", "r²SCAN leaves the 4f electron of trivalent Ce at the Fermi level, which can make an insulator a metal. A partly filled 4f shell has several states in r²SCAN, and a calculation can end in one that is up to 0.1 eV per atom above the lowest."], "caution": "Some of these results are doubtful; see the notes after them.", "values": {"refractive_index_at_long_wavelengths": 2.63, "electronic_permittivity": 6.9, "refractive_index_at_589_nm": 2.63, "refractive_index_at_589_nm_by_polarisation": {"nearly perpendicular to the ab plane": 2.5, "along b": 2.67, "at 5° from a": 2.71}, "birefringence_at_long_wavelengths": 0.497, "birefringence_at_589_nm": 0.217, "abbe_number": null, "onset_of_direct_absorption_at_1_per_μm_eV": 1.29, "onset_above_band_gap_eV": 0.16, "onset_of_direct_absorption_at_10_per_μm_eV": 1.74, "direct_absorption_at_589_nm_per_μm": 0.13, "efficiency_of_an_ideal_solar_cell_0.5_μm_thick_by_direct_absorption_percent": 24.8}, "structure": {"cell": {"a": 7.39, "b": 12.797, "c": 8.677, "beta": 105.56}, "sites": [["Cs", "4g", 0, 0.161, 0], ["Ce", "4h", 0, 0.3337, 0.5], ["Sn", "2c", 0, 0, 0.5], ["Se", "4i", 0.2876, 0, 0.3161], ["Se", "8j", 0.2304, 0.1728, 0.6831]], "relaxed_in": "r²SCAN+rVV10", "starting_structure": "a calculated one from the Alexandria database"}, "ground_state": {"method": "r²SCAN+rVV10", "program": "dft", "energy_above_hull_meV_per_atom": 75, "magnetic_order": "none"}, "notes_on_the_results": {"notes": ["Every transition is moved up by 0.65 eV, which makes the least direct gap 1.15 eV, as in HSE06. The band gap in HSE06 is 1.13 eV, and without phonons nothing is absorbed between the two.", "The transition across r²SCAN+rVV10's least direct gap, at a point near k = (0.08, 0, 0.17), is forbidden or nearly so: its Kane energy 2|p|²/m is under 0.01 eV. The first transition at that point whose mean Kane energy is 1 eV or more lies 3.02 eV higher.", "Some polarisation reaches 1 per μm at 1.28 eV, and at 1.72 eV all of them do, a spread of 0.44 eV. The first polarisation lies along b and the last perpendicular to the ab plane, 90° apart.", "Up to 8 eV, the mean ε₂, smoothed by 0.1 eV, has 6 peaks, of which the lowest in energy and the most prominent are 6.6 at 1.8 eV, 7.3 at 4.7 eV, 7.3 at 6.0 eV and 6.0 at 7.6 eV.", "Light of 589 nm lies above the direct gap, so the index there is the real part of a complex one, which we haven't tested and which can change fast with the wavelength. The mean index rises by 1.8553 from 656 to 486 nm, for an Abbe number of 0.9, which doesn't count, since the crystal absorbs at or near those wavelengths.", "Sunlight (AM1.5G) offers 43.3 mA/cm² above the band gap of 1.13 eV, of which a film 500 nm thick on a mirror, with no reflection at its front, absorbs 32.4. With only the radiative loss of a perfect absorber with that gap, a film's efficiency would be 24.8%. That is as uncertain as the absorption near the edge.", "The shift exceeds the gap that it corrects, so the strength of the absorption near the edge is uncertain. r²SCAN+rVV10 misplaces the f levels of Ce, so the transitions from or to them are unreliable.", "Spin–orbit coupling, which is left out, narrows the least direct gap by 0.15 eV, and may move the onsets by as much.", "The remaining notes are on the crystal's structure and ground state.", "In r²SCAN+rVV10, a gap as narrow as this crystal's is often half the real one, or less.", "Its Ce comes out tetravalent, with no moment, which is doubtful in a compound without N, O, F or Cl: in our tests Ce was trivalent in all 30 such compounds that had a gap and a measured structure, though most of their formulas ask for that. So the real crystal, if it exists, may have moments on Ce, and then a narrower gap or none, whatever the method's usual error."]}, "run_times": {"this_property": ["HSE06 single point with band energies (11 atoms, 45 k-points, bands at 7 k-points): 5.7 min on 16 vCPUs (Intel Xeon).", "r²SCAN+rVV10 single point with independent-particle optics (11 atoms, 100 k-points, 168 bands, k·p interpolation between the k-points): 45 s on 16 vCPUs (Intel Xeon).", "r²SCAN+rVV10 single point with independent-particle optics (11 atoms, 100 k-points, 1 k-point for the optics, 40 empty bands): 32 s on 16 vCPUs (Intel Xeon).", "Together these used 1.9 vCPU-hours."]}}